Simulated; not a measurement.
{"material": "amorphous SiO₂/largely crystalline HfO₂ with an oxide layer of 50% Mg and 50% Sm", "family": "dipole layers between amorphous silica and largely crystalline hafnia", "design": {"dopant": "Mg", "codopant": "Sm", "share": 50}, "added_cations_1e14_per_cm2": {"Mg": 3.63, "Sm": 3.63}, "method": "Learned potentials made this structure. NEP89 quenched the two films, and PET-MAD relaxed them, and then, with every mass set to 25 u, melted the middle of the stack at 5000 K, held it at 3200 K for 4.5 ps, cooled it to 1400 K in 9 ps and then to 100 K, and relaxed it. r²SCAN in our DFT code at 500 eV (PAW, Γ point, dipole correction) then relaxed it for up to 12 steps, towards 0.12 eV/Å. Atoms tagged 0 stayed where the potentials put them, and those tagged 2 moved as one body. The undoped stacks' and crystalline oxides' values were calculated beforehand in our DFT code, with the same PAW files. A threshold shift is the vacuum step of a blank, which is the same stack with a layer of HfO₂, less this stack's. The learned potential is poor for open 4f shells, so it melted Y in place of Sm, and only the DFT relaxation tells the two apart. There Sm is trivalent, with its 4f electrons held in the core, so their levels are left out of the gap.", "check_against_measurements": "This method missed its check: for six elements, differences between mean shifts were 0.32 V off, where 0.25 was allowed and predicting no change gives 0.44. That supports a large change's direction, and not its size. The other quantities are unchecked. No measured shift was compared for Sm.", "limits": "There is no silicon channel, gate metal or fixed charge, and the layer was put at the interface by hand. The potentials have no explicit long-range electrostatics. PET-MAD's energies favour large dipoles more than r²SCAN's do, so it probably exaggerates differences between layers. The slab's free faces can set its gap. The melt's height is fixed by an assumed volume for each oxide, which the added thickness mostly repeats.", "note": "This is one small glass. Its step scatters from glass to glass by 0.6 to 1.2 V, depending on the layer, so only the mean of many is a prediction. A state's shares are as our DFT code divides it among the atoms, and another division would give other shares.", "caution": "Some of these results are doubtful; see the notes after them.", "zero_of_the_shifts": "The blank only adds HfO₂ to HfO₂, which should shift nothing, yet its vacuum step lies 0.26 ± 0.05 V from that of the stack with no layer, for an unknown cause. So the zero of these shifts is unsure by about that much, and those from the blank were mostly more negative than the measured ones.", "threshold_shift_of_all_cells_V": {"mean": -0.436, "standard_error": 0.072, "cells": 128, "mean_from_the_stack_with_no_layer": -0.172}, "r2SCAN": {"vacuum_step_hafnia_less_silica_eV": -0.931, "slab_gap_eV": 4.371, "highest_filled_state_shares": {"Si": 0.03, "O": 0.94, "Hf": 0.01, "Sm": 0.02, "Mg": 0.0}, "lowest_empty_state_shares": {"Si": 0.0, "O": 0.4, "Hf": 0.6, "Sm": 0.0, "Mg": 0.0}, "threshold_shift_V": -0.31, "largest_force_left_eV_per_angstrom": 0.122, "dopants": {"Mg": {"effective_coordination_number": 4.49, "oxygen_bond_angstrom": 2.015, "share_of_its_oxygens_on_Si": 0.31, "share_of_its_oxygens_on_Hf": 0.81}, "Sm": {"effective_coordination_number": 6.17, "oxygen_bond_angstrom": 2.347, "share_of_its_oxygens_on_Si": 0.39, "share_of_its_oxygens_on_Hf": 0.67}}, "Si_O_Si_bridges": 42, "oxygens_on_one_Si": 12, "O_O_bonds": 0}, "structure_from_the_learned_potentials": {"cell_angstrom": [10.5, 10.5, 29.0], "elements": "Si Si O O O O Si Si O Si Si Si O O Si O O O O O Si Si Si O Si Si O O Si Si O Si O O O O O Si Si O O O O O O O O O O O Si O Si O O O Si O O O Si O O O O O O O O Si Si O O O O O Hf Hf Hf O O O Hf O O O O O Hf O Hf O Hf O O O O Hf O O Hf O Hf Hf Hf O O Hf Hf O Hf O O O O O Hf O O O O O Hf Hf Hf O Hf O Hf O O O O O O Hf O O O O O Hf O Hf O Sm Mg O O O Sm O Mg O Mg O O Sm O Sm O Mg", "tags": "111011101000100000101010100111110001000011100110010010100101111001100101112111111212122221212121122212221112112222121112212121122211112222221121111111111111111111", "positions_angstrom": [[7.81, 6.16, 14.295], [7.985, 1.128, 9.413], [1.992, 5.734, 9.85], [2.651, 1.291, 7.494], [5.156, 6.346, 12.495], [7.775, 1.525, 12.841], [4.856, 7.898, 12.228], [8.625, 1.405, 6.385], [4.214, 8.113, 10.765], [2.862, 2.906, 7.425], [1.826, 6.92, 8.778], [10.411, 3.842, 6.335], [4.988, 3.96, 13.617], [6.499, 3.457, 7.658], [7.624, 4.631, 7.702], [4.256, 3.054, 6.503], [7.015, 5.874, 6.878], [8.949, 10.359, 5.962], [6.207, 8.714, 12.5], [7.37, 8.236, 5.836], [9.134, 1.788, 11.883], [3.783, 0.12, 7.532], [2.686, 4.334, 10.245], [3.461, 9.398, 6.501], [7.749, 8.212, 12.134], [7.291, 8.768, 9.043], [8.755, 1.414, 8.028], [2.599, 5.237, 13.183], [1.748, 3.921, 12.924], [7.644, 3.83, 10.5], [10.31, 1.316, 12.803], [5.103, 4.792, 12.17], [2.096, 7.242, 5.631], [6.136, 8.044, 8.153], [7.091, 1.838, 5.899], [5.132, 1.724, 14.507], [9.135, 4.276, 7.248], [0.604, 6.722, 6.119], [6.324, 7.329, 6.689], [3.176, 3.6, 8.883], [2.366, 10.477, 14.264], [8.738, 9.157, 12.922], [7.102, 2.409, 9.895], [7.843, 4.937, 9.266], [9.776, 2.42, 5.753], [7.668, 8.095, 10.485], [1.737, 8.325, 9.597], [1.421, 3.504, 6.918], [3.222, 7.095, 7.954], [8.97, 3.362, 11.346], [3.409, 7.758, 6.476], [8.639, 8.682, 8.084], [3.979, 2.877, 14.48], [4.869, 7.239, 5.967], [1.337, 8.181, 13.699], [10.0, 7.893, 5.854], [8.78, 8.806, 6.435], [2.502, 9.778, 11.62], [7.026, 10.352, 9.29], [6.577, 4.263, 11.677], [2.403, 9.301, 13.209], [0.984, 2.678, 16.293], [0.403, 3.769, 13.786], [5.224, 0.85, 7.307], [3.758, 9.966, 8.993], [1.686, 3.606, 11.299], [4.121, 4.454, 10.982], [0.204, 5.249, 5.498], [0.657, 6.54, 7.736], [3.035, 9.114, 10.209], [5.748, 2.313, 6.786], [9.084, 0.859, 10.556], [4.146, 2.372, 18.789], [6.518, 2.694, 19.891], [8.084, 2.708, 23.496], [6.17, 7.866, 17.637], [5.363, 8.212, 15.892], [5.269, 4.258, 19.212], [5.271, 8.108, 19.437], [3.488, 7.691, 18.661], [1.817, 0.924, 18.005], [2.834, 6.212, 23.49], [10.297, 8.057, 19.21], [0.026, 2.71, 23.439], [6.655, 0.876, 17.772], [8.086, 6.206, 23.492], [2.827, 9.711, 23.494], [10.479, 7.963, 21.483], [9.23, 7.959, 23.069], [9.301, 9.827, 19.218], [6.643, 9.707, 21.969], [0.935, 2.834, 19.702], [9.231, 0.956, 23.071], [3.733, 6.989, 16.012], [7.757, 4.454, 21.68], [4.215, 9.829, 16.655], [6.547, 6.78, 15.099], [3.978, 0.959, 23.069], [5.23, 0.958, 21.485], [7.759, 0.955, 21.683], [2.437, 2.993, 17.67], [5.23, 7.957, 21.482], [3.978, 7.96, 23.066], [3.98, 4.46, 23.071], [0.183, 0.911, 19.301], [6.527, 9.656, 19.89], [1.169, 6.322, 19.72], [1.394, 6.212, 21.963], [8.387, 10.185, 17.318], [9.278, 1.447, 17.988], [6.644, 6.206, 21.968], [7.758, 7.959, 21.681], [5.23, 4.458, 21.486], [10.481, 0.959, 21.484], [7.614, 2.026, 15.624], [0.026, 6.211, 23.436], [2.45, 6.371, 17.515], [9.652, 10.28, 15.656], [4.075, 9.971, 19.475], [2.508, 7.963, 21.675], [2.509, 0.962, 21.678], [6.464, 4.308, 17.685], [6.643, 2.705, 21.969], [6.901, 2.827, 14.046], [1.391, 9.712, 21.964], [9.127, 6.371, 19.411], [5.485, 0.956, 19.402], [0.022, 9.712, 23.439], [1.394, 2.711, 21.966], [2.832, 2.711, 23.495], [2.672, 2.635, 13.56], [7.946, 6.704, 12.772], [9.032, 8.16, 17.411], [6.141, 6.191, 19.733], [5.268, 9.707, 23.437], [9.231, 4.456, 23.067], [5.274, 2.707, 23.443], [5.276, 6.211, 23.442], [8.079, 9.708, 23.502], [2.508, 4.461, 21.68], [3.578, 4.838, 18.297], [10.406, 4.735, 19.319], [10.48, 4.457, 21.481], [2.736, 9.618, 18.083], [1.197, 8.23, 17.56], [7.698, 6.182, 17.735], [8.188, 10.452, 14.215], [9.126, 4.345, 17.728], [1.249, 6.27, 15.778], [9.085, 6.428, 15.28], [10.445, 8.119, 15.502], [3.832, 8.369, 13.433], [7.794, 2.761, 17.559], [6.876, 9.719, 15.61], [2.591, 6.708, 14.36], [7.799, 4.541, 14.316], [3.618, 3.194, 16.0], [10.407, 4.534, 15.794], [1.26, 9.63, 19.81], [0.81, 1.368, 14.632], [1.195, 4.69, 17.75], [5.641, 0.699, 16.092]]}, "structure_after_r2SCAN": {"cell_angstrom": [10.5, 10.5, 29.0], "elements": "Si Si O O O O Si Si O Si Si Si O O Si O O O O O Si Si Si O Si Si O O Si Si O Si O O O O O Si Si O O O O O O O O O O O Si O Si O O O Si O O O Si O O O O O O O O Si Si O O O O O Hf Hf Hf O O O Hf O O O O O Hf O Hf O Hf O O O O Hf O O Hf O Hf Hf Hf O O Hf Hf O Hf O O O O O Hf O O O O O Hf Hf Hf O Hf O Hf O O O O O O Hf O O O O O Hf O Hf O Sm Mg O O O Sm O Mg O Mg O O Sm O Sm O Mg", "tags": "111011101000100000101010100111110001000011100110010010100101111001100101112111111212122221212121122212221112112222121112212121122211112222221121111111111111111111", "positions_angstrom": [[7.88, 6.385, 14.201], [7.997, 1.125, 9.422], [2.019, 5.753, 9.853], [2.651, 1.291, 7.494], [5.245, 6.5, 12.44], [8.162, 1.695, 12.838], [4.976, 8.062, 12.164], [8.625, 1.405, 6.385], [4.245, 8.178, 10.737], [2.862, 2.906, 7.425], [1.826, 6.92, 8.778], [10.411, 3.842, 6.335], [5.096, 4.153, 13.577], [6.499, 3.457, 7.658], [7.624, 4.631, 7.702], [4.256, 3.054, 6.503], [7.015, 5.874, 6.878], [8.949, 10.359, 5.962], [6.354, 8.862, 12.388], [7.37, 8.236, 5.836], [9.42, 1.883, 11.744], [3.783, 0.12, 7.532], [2.792, 4.393, 10.22], [3.461, 9.398, 6.501], [7.881, 8.284, 12.049], [7.291, 8.768, 9.043], [8.755, 1.414, 8.028], [2.745, 5.233, 13.112], [1.871, 3.935, 12.844], [7.707, 3.838, 10.475], [10.75, 1.482, 12.453], [5.191, 4.938, 12.119], [2.096, 7.242, 5.631], [6.136, 8.044, 8.153], [7.091, 1.838, 5.899], [5.361, 1.799, 14.039], [9.135, 4.276, 7.248], [0.604, 6.722, 6.119], [6.324, 7.329, 6.689], [3.176, 3.6, 8.883], [2.003, 10.236, 14.266], [8.901, 9.197, 12.858], [7.123, 2.41, 9.925], [7.843, 4.937, 9.266], [9.776, 2.42, 5.753], [7.757, 8.094, 10.43], [1.742, 8.329, 9.598], [1.421, 3.504, 6.918], [3.222, 7.095, 7.954], [9.117, 3.428, 11.178], [3.409, 7.758, 6.476], [8.639, 8.682, 8.084], [4.193, 2.906, 14.306], [4.869, 7.239, 5.967], [1.517, 8.006, 13.208], [10.0, 7.893, 5.854], [8.78, 8.806, 6.435], [2.568, 9.94, 11.529], [7.026, 10.352, 9.29], [6.684, 4.321, 11.684], [2.426, 9.308, 13.037], [1.402, 3.144, 15.972], [0.458, 3.862, 13.588], [5.224, 0.85, 7.307], [3.758, 9.966, 8.993], [1.851, 3.593, 11.244], [4.263, 4.604, 10.879], [0.204, 5.249, 5.498], [0.657, 6.54, 7.736], [3.036, 9.142, 10.181], [5.748, 2.313, 6.786], [9.138, 0.858, 10.514], [4.283, 2.835, 18.714], [6.761, 3.135, 19.579], [8.318, 3.16, 23.208], [6.264, 8.337, 17.359], [5.408, 8.584, 15.613], [5.43, 4.695, 18.946], [5.417, 8.563, 19.156], [3.629, 8.101, 18.419], [1.946, 1.306, 17.687], [3.068, 6.665, 23.201], [10.468, 8.496, 18.932], [0.26, 3.163, 23.15], [6.754, 1.231, 17.533], [8.32, 6.659, 23.203], [3.061, 10.164, 23.205], [10.713, 8.416, 21.194], [9.464, 8.412, 22.78], [9.471, 10.268, 19.001], [6.877, 10.16, 21.68], [1.163, 3.232, 19.426], [9.465, 1.409, 22.782], [3.834, 7.296, 15.797], [7.991, 4.906, 21.391], [4.265, 10.195, 16.313], [6.613, 7.074, 14.918], [4.212, 1.411, 22.78], [5.464, 1.41, 21.196], [7.993, 1.408, 21.394], [2.646, 3.369, 17.483], [5.464, 8.409, 21.194], [4.212, 8.413, 22.777], [4.214, 4.912, 22.782], [0.358, 1.326, 19.016], [6.711, 10.093, 19.614], [1.382, 6.762, 19.423], [1.628, 6.665, 21.674], [8.478, 10.569, 17.118], [9.458, 1.828, 17.664], [6.878, 6.659, 21.679], [7.992, 8.411, 21.392], [5.464, 4.91, 21.197], [10.715, 1.411, 21.195], [7.647, 2.392, 15.504], [0.26, 6.664, 23.148], [2.549, 6.757, 17.32], [9.625, 10.634, 15.398], [4.252, 10.41, 19.132], [2.742, 8.415, 21.386], [2.743, 1.414, 21.389], [6.565, 4.701, 17.408], [6.877, 3.157, 21.68], [7.084, 3.053, 13.843], [1.625, 10.164, 21.675], [9.343, 6.805, 19.16], [5.635, 1.397, 19.158], [0.256, 10.164, 23.15], [1.628, 3.163, 21.677], [3.066, 3.164, 23.206], [2.813, 2.671, 13.499], [8.033, 6.779, 12.638], [9.177, 8.609, 17.192], [6.314, 6.633, 19.445], [5.502, 10.16, 23.148], [9.465, 4.908, 22.778], [5.508, 3.16, 23.154], [5.51, 6.664, 23.154], [8.313, 10.16, 23.213], [2.742, 4.913, 21.391], [3.758, 5.209, 17.935], [10.572, 5.153, 19.084], [10.714, 4.909, 21.192], [2.867, 9.996, 17.784], [1.337, 8.643, 17.275], [7.837, 6.623, 17.45], [8.165, 10.555, 13.997], [9.249, 4.657, 17.609], [1.35, 6.598, 15.58], [9.14, 6.785, 15.145], [10.622, 8.507, 15.086], [4.002, 8.66, 13.355], [7.874, 3.145, 17.426], [6.899, 10.055, 15.376], [2.738, 6.768, 14.191], [7.943, 4.778, 14.288], [4.073, 2.979, 15.905], [10.475, 4.837, 15.591], [1.45, 10.069, 19.529], [0.792, 1.564, 14.573], [1.337, 5.051, 17.541], [5.701, 1.095, 15.871]]}, "notes_on_the_results": {"known_limit": "Where our DFT code holds a lanthanide's 4f shell in the core, it uses pslibrary's PAW files with an added f projector. That projector was set by agreement with VASP, so a repeat in VASP isn't wholly independent. "}, "run_times": ["melt and quench of 2 cells with the learned potential PET-MAD, 64 runs (162 atoms): 2,073 to 5,385 s each on 4 vCPUs (AMD EPYC, Intel Xeon).", "r²SCAN relaxation in our DFT code, 128 runs (162 atoms): 126 to 837 s each on 16 vCPUs (AMD EPYC, Intel Xeon).", "HSE06 single point in our DFT code, 4 runs (162 atoms): 454 to 574 s each on 16 vCPUs (AMD EPYC)."]}